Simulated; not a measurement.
{"formula": "ZrCuZnSn", "space_group": "Pmmm", "property": "electric field gradients and quadrupole couplings", "method": {"name": "r²SCAN", "program": "dft", "known_error": "In our tests on 74 crystals, 83 quadrupole couplings of various elements lay typically 10% from the measured ones, and within 25% four times in five, though small ones can be far off."}, "notes": ["The gradients are for atoms at rest. Vzz is the tensor's principal value of largest size. A coupling is the size of eQVzz/h, for the isotope's tabulated quadrupole moment Q (Stone, IAEA, INDC(NDS)-0833, 2021).", "Spin–orbit coupling is left out, which can move the gradients at and beside Sn. In our tests it moved some heavy elements' by next to nothing, and Bi's in Bi₂Se₃ by over half."], "caution": "Some of these results are doubtful; see the notes after them.", "values": {"sites": {"Zr": {"Vzz_1e21_V_per_m2": -3.49, "asymmetry": 0.44, "isotope": "91Zr", "quadrupole_coupling_size_MHz": 14.9, "highest_NQR_line_MHz": 4.31}, "Cu": {"Vzz_1e21_V_per_m2": 2.69, "asymmetry": 0.32, "Vzz_axis": "along a", "isotope": "63Cu", "quadrupole_coupling_size_MHz": 14.3, "highest_NQR_line_MHz": 7.28}, "Zn": {"Vzz_1e21_V_per_m2": 4.61, "asymmetry": 0.65, "isotope": "67Zn", "quadrupole_coupling_size_MHz": 13.6, "highest_NQR_line_MHz": 3.81}, "Sn": {"Vzz_1e21_V_per_m2": 20.3, "asymmetry": 0.18}}}, "structure": {"cell": {"a": 4.098, "b": 4.124, "c": 4.15}, "sites": [["Zr", "1a", 0, 0, 0], ["Cu", "1g", 0, 0.5, 0.5], ["Zn", "1f", 0.5, 0.5, 0], ["Sn", "1d", 0.5, 0, 0.5]], "relaxed_in": "r²SCAN", "starting_structure": "a calculated one from the Alexandria database"}, "ground_state": {"method": "r²SCAN", "program": "dft", "energy_above_hull_meV_per_atom": 62, "magnetic_order": "none"}, "notes_on_the_results": {"notes": ["By Löwdin's projections, Cu's d orbitals hold 9.74 electrons, and dxy + dx²−y² − (dxz + dyz)/2 − dz² is −0.03, with z along the axis of Vzz. These counts move charge from anions to cations, so they compare only between sites with like neighbours, and to about 0.03 electron. A positive imbalance makes Vzz more positive, but uneven p orbitals, which aren't counted, often outweigh it.", "At Zr, Zn and Sn, a coarser mesh of k-points may change the gradient by up to a quarter, or by 0.04 × 10²¹ V/m² where it is small."]}, "run_times": {"this_property": ["r²SCAN single point with electric field gradients, 2 runs (4 atoms): 12 s (5,488 k-points) and 26 s (13,718 k-points) on 16 vCPUs (AMD EPYC).", "r²SCAN single point (4 atoms, 2,816 k-points): 25 s on 4 vCPUs (AMD EPYC).", "Together these used 12 vCPU-minutes."]}}